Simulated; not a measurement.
{"formula": "LaCF", "space_group": "C2/m", "property": "surface energy and work function", "of": {"face": "(0 0 1)", "termination": "F, with La at 1.14 Å beneath it as cut"}, "method": {"name": "r²SCAN on a slab", "program": "dft", "known_error": "In our r²SCAN tests, work functions were 0.2 eV too low on average and up to 0.7 (37 faces of 16 crystals), and five elements' mean surface energies within 21% of measurement; compounds' are untested."}, "notes": ["The surface stress is rough: in our test on one face of a metal, it went from 0.8 to 1.9 N/m with the mesh and the thickness.", "The cut breaks 13.9 La–F (2.57 Å) bonds per nm², for the two new faces together.", "The slab is bare and stoichiometric. A learned potential (PET-OMat) chose its cut and starting positions, from which r²SCAN relaxed it. A reconstruction may have been missed, and no other thickness was tried."], "values": {"surface_energy_J_per_m2": 0.44, "work_function_eV": 2.55, "tensile_surface_stress_averaged_over_directions_N_per_m": 1.4, "outer_atoms_move_out_from_slab_middle_A": {"F": -0.02}}, "structure": {"cell": {"a": 7.171, "b": 4.001, "c": 6.983, "beta": 96.69}, "sites": [["La", "4i", 0.1508, 0, 0.2327], ["C", "4i", 0.4299, 0, 0.0545], ["F", "4i", 0.1823, 0, 0.6037]], "relaxed_in": "r²SCAN", "starting_structure": "a calculated one from the Open Quantum Materials Database", "slab": {"atoms": 12, "thickness_A": 13.9, "surface_cell": {"a": 4.0, "b": 4.11, "gamma": 119.2}}}, "ground_state": {"method": "r²SCAN", "program": "dft", "energy_above_hull_meV_per_atom": 0, "magnetic_order": "none"}, "run_times": {"this_property": ["The learned potential PET-OMat, first guess at the structure, which DFT may not use (6 atoms): 9 s on 4 vCPUs (AMD EPYC).", "The learned potential PET-OMat, screening and relaxations of candidate slabs, 3 runs (at most 112 atoms): from 35 s (1 face) to 96 s (13 faces) on 16 vCPUs (Intel Xeon), summing to 2.9 min.", "r²SCAN relaxation in a fixed cell, 5 runs (cell with vacuum): from 21 s (12 atoms, 81 k-points, 4 steps) to 2.2 min (24 atoms, 54 k-points, 8 steps) on 16 vCPUs, summing to 6.3 min.", "r²SCAN single point, 9 runs: from 10 s (6 atoms, 1,960 k-points) to 66 s (36 atoms, 64 k-points, cell with vacuum) on 16 vCPUs, summing to 5.7 min.", "Together these used 4.0 vCPU-hours.", "These runs were for 5 cuts of its faces together."]}}